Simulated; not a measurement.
{"material": "amorphous Sb₃₅Ag₇Se₅₈", "nominal_atomic_percent": {"Ag": 7.0, "Sb": 35.0, "Se": 58.0}, "how_its_cells_were_made": "The learned potential PET-MAD-S 1.6 cooled 6 melts of about 100 atoms (starting temperature 1000 to 1200 K) at 8.2 to 9.2 K/ps, under 1 GPa and with its pressure corrected to DFT's, to 45% of their starting temperature, and then to 300 K in a few ps. VASP, in r²SCAN+rVV10 without spin, then relaxed each glass's atoms and volume at 0 K. The melts were cooled under a load, which was chosen to bring six trial glasses near their measured densities. So fast a quench leaves more disorder than a real glass has, and the composition may really crystallise or unmix.", "cell": "Number 6 of 6. One cell's values scatter about the glass's.", "atoms_in_the_cell": {"Ag": 7, "Sb": 35, "Se": 58}, "structure": {"method": "A learned potential's quench, last relaxed in r²SCAN+rVV10 by our DFT code.", "cubic_cell_side_angstrom": 14.342, "positions_angstrom": {"Ag": [[14.34, 13.31, 11.05], [11.46, 10.37, 9.33], [5.14, 8.57, 2.45], [11.54, 3.35, 5.99], [3.65, 13.2, 4.5], [2.96, 6.33, 2.86], [7.45, 3.23, 6.49]], "Sb": [[6.09, 1.31, 3.06], [11.67, 5.99, 12.97], [6.77, 13.41, 6.42], [0.91, 6.6, 8.87], [10.78, 1.46, 3.32], [9.35, 8.82, 1.93], [2.21, 10.31, 2.28], [4.39, 10.59, 6.29], [7.65, 5.0, 2.51], [8.89, 12.26, 1.78], [13.08, 6.67, 2.21], [12.6, 8.28, 5.94], [12.08, 12.14, 3.82], [3.44, 1.06, 8.18], [8.76, 8.89, 12.58], [1.2, 14.14, 1.28], [4.85, 3.31, 13.93], [9.41, 6.63, 9.46], [14.26, 4.61, 4.86], [1.23, 7.39, 13.33], [9.32, 6.62, 5.72], [7.71, 13.59, 13.01], [5.47, 6.9, 13.46], [0.28, 0.52, 5.47], [11.46, 13.22, 11.98], [3.89, 11.68, 12.56], [0.61, 11.43, 7.09], [4.25, 6.24, 6.06], [5.11, 3.88, 9.78], [1.21, 2.63, 12.6], [8.86, 0.12, 9.51], [2.96, 9.93, 9.36], [7.41, 10.43, 8.84], [12.58, 3.66, 0.87], [11.35, 3.34, 9.29]], "Se": [[12.41, 10.78, 6.73], [3.24, 5.83, 12.56], [13.97, 2.95, 6.85], [9.61, 11.2, 4.06], [14.18, 10.84, 1.2], [13.49, 8.88, 3.53], [10.49, 10.69, 0.39], [2.43, 12.28, 10.47], [3.16, 1.15, 5.62], [13.98, 2.74, 2.99], [3.51, 6.96, 8.53], [10.1, 4.65, 4.28], [6.14, 3.67, 4.24], [3.37, 9.14, 0.31], [0.39, 12.42, 13.89], [1.05, 5.89, 1.19], [11.84, 14.08, 5.52], [4.66, 9.49, 11.25], [7.41, 7.15, 3.98], [9.11, 12.09, 11.28], [12.84, 11.18, 11.3], [9.65, 8.99, 8.15], [8.54, 1.41, 11.9], [0.52, 1.4, 10.52], [5.62, 13.39, 11.57], [13.32, 1.73, 13.72], [6.9, 1.88, 0.68], [6.02, 1.85, 8.31], [2.58, 4.55, 4.81], [11.01, 8.04, 11.36], [6.23, 8.95, 7.03], [0.81, 8.76, 10.31], [7.12, 10.04, 1.39], [13.99, 5.59, 11.86], [10.18, 2.83, 1.05], [3.59, 8.32, 4.63], [2.72, 0.76, 13.81], [8.84, 12.11, 7.33], [11.42, 13.78, 1.76], [0.7, 7.76, 6.53], [1.06, 12.13, 4.7], [9.66, 2.17, 7.64], [3.33, 12.66, 1.84], [5.21, 12.39, 8.23], [9.59, 4.39, 10.9], [7.31, 7.57, 10.76], [12.53, 8.01, 0.1], [11.44, 0.02, 9.64], [6.68, 4.72, 12.75], [7.7, 5.72, 7.57], [5.23, 5.87, 1.56], [5.93, 11.82, 4.5], [8.37, 0.5, 4.02], [4.31, 2.21, 11.6], [2.9, 3.62, 8.45], [0.33, 13.87, 7.89], [8.84, 7.0, 0.03], [11.58, 5.75, 8.11]]}}, "density": {"method": "The volume that VASP's r²SCAN+rVV10 gave after the learned potential's quench.", "known_error": "It was about 4% under the measured density in 32 chalcogenide glasses and films.", "g_per_cm3": 5.4}, "thermal_conductivity": {"method": "Calculated by the harmonic theory of Allen and Feldman, in r²SCAN+rVV10 without spin, by our plane-wave PAW DFT code. That relaxed the cell's atoms again at its volume, to 0.003 eV/Å, and found its force constants by perturbation theory, at 420 eV and Γ. They were interpolated to 4×4×4 wavevectors. The long-ranged forces of the Born charges are left out in this cell, where the filled and empty levels at that k-point, which may be a defect's, lie within 0.5 eV, and the levels there are smeared by 0.05 eV. A mode's diffusivity sums its couplings to the others by the heat flux, and we gave that sum's delta function a Gaussian's standard deviation of 0.33 meV, which is four spacings of the lower half of the modes. The modes have Bose–Einstein statistics, and the structure is frozen at every temperature. Anharmonicity, the long free paths of sound waves, any electrons' heat and a film's interfaces are left out.", "known_error": "It usually reads low, and it failed its check on changes. For about 35 chalcogenide glasses and films at room temperature, it gave a median of about 0.75 of the measured value, and 0.6 to 1.15 for eight in ten. Most bulk selenides read about 0.7, as did Ge₂Sb₂Te₅, the best-measured film, while one laboratory's films and two Te-rich glasses mostly read high. It followed the changes among bulk Ge–Ga–Se glasses, but among like tellurides it did worse than assuming none. Other temperatures are unchecked, and many such glasses soften or crystallise below 600 K.", "at_300_k_w_per_m_k": 0.168, "along_x_y_and_z_at_300_k_w_per_m_k": [0.164, 0.169, 0.173], "by_temperature_w_per_m_k": {"100 K": 0.152, "150 K": 0.162, "200 K": 0.165, "250 K": 0.167, "300 K": 0.168, "400 K": 0.17, "500 K": 0.17, "600 K": 0.17}}, "run_times": ["r²SCAN+rVV10 relaxation, perturbation theory and Allen–Feldman sums in our DFT code (100 atoms): 4,085 s on 16 vCPUs (AMD EPYC)."]}